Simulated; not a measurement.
{"formula": "SrPdZn2", "space_group": "R-3m", "property": "electric field gradients and quadrupole couplings", "method": {"name": "r²SCAN", "program": "our DFT code", "known_error": "In our tests on 74 crystals, 83 quadrupole couplings of various elements lay typically 10% from the measured ones, and within 25% four times in five, though small ones can be far off."}, "notes": ["The gradients are for atoms at rest. Vzz is the tensor's principal value of largest size. A coupling is the size of eQVzz/h, for the isotope's tabulated quadrupole moment Q (Stone, IAEA, INDC(NDS)-0833, 2021).", "The gradient at Pd is what is left of large parts that cancel. In our repeats of gradients over 0.3 × 10²¹ V/m² that passed our other checks, our DFT code's and VASP's sizes differed by over a quarter at 3 of 36 sites of Pd and 12 of 55 of Pt."], "caution": "Some of these results are doubtful; see the notes after them.", "values": {"sites": {"Sr": {"Vzz_1e21_V_per_m2": -3.91, "asymmetry": 0.0, "isotope": "87Sr", "quadrupole_coupling_size_MHz": 28.8, "highest_NQR_line_MHz": 4.8}, "Pd": {"Vzz_1e21_V_per_m2": 5.51, "asymmetry": 0.0, "isotope": "105Pd", "quadrupole_coupling_size_MHz": 88.0, "highest_NQR_line_MHz": 26.4}, "Zn": {"Vzz_1e21_V_per_m2": 8.73, "asymmetry": 0.0, "Vzz_axis": "along c", "isotope": "67Zn", "quadrupole_coupling_size_MHz": 25.7, "highest_NQR_line_MHz": 7.72}}}, "structure": {"cell": {"a": 4.372, "c": 16.145}, "sites": [["Sr", "3a", 0, 0, 0], ["Pd", "3b", 0, 0, 0.5], ["Zn", "6c", 0, 0, 0.1957]], "relaxed_in": "r²SCAN", "starting_structure": "a calculated one from the Alexandria database"}, "ground_state": {"method": "r²SCAN", "program": "our DFT code", "energy_above_hull_meV_per_atom": 17, "magnetic_order": "none"}, "notes_on_the_results": {"notes": ["At Sr and Pd, a coarser mesh of k-points may change the gradient by up to a quarter, or by 0.04 × 10²¹ V/m² where it is small."]}, "run_times": {"this_property": ["Our DFT code, r²SCAN single point with electric field gradients, 2 runs (4 atoms): 10 s (5,324 k-points) and 23 s (12,544 k-points) on 16 vCPUs (Intel Xeon)."]}}